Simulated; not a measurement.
{"formula": "Cd2PdO4", "space_group": "Pbam", "property": "relaxed structure and formation energy", "method": {"name": "r²SCAN", "program": "dft", "known_error": "On oxides and halides in our tests, it missed measured formation enthalpies by 0.07 eV per atom and volumes by 1% on average. Its competing phases and elements may have used any of our builds. Put on one zero, their energies agreed within 0.13 meV per atom in nine of ten, but about one magnetic run in fifty ended in another state."}, "notes": ["A learned potential took the relaxation's first steps, and DFT finished it. No distortion of lower symmetry was looked for, except any that an order of spins or orbitals brings, so the crystal may be unstable against one.", "The hull is built from a list of measured and predicted phases of these elements, in the same method. Most of those were relaxed by a learned potential and then loosely by DFT, which in a few left the potential's cell as it was.", "In our tests the cohesive energies of 22 transition metals missed by 0.4 eV per atom on average, and a compound carries its elements' errors in proportion.", "A label such as O1 counts that element's sites, in the structure's order.", "The formation energy is relative to hcp Cd, fcc Pd (ferromagnetic in r²SCAN, unlike the real metal; the moments lower that metal by about 10 meV per Pd atom) and O₂ molecules.", "Our list of phases has no other structure of this formula, so none was compared.", "The gap of an oxide of Zn, Cd, In or tetravalent Sn in r²SCAN is often half the real one."], "structure": {"cell": {"a": 5.56, "b": 9.743, "c": 3.12}, "sites": [["Cd", "4g", 0.0624, 0.3224, 0], ["Pd", "2b", 0, 0, 0.5], ["O", "4g", 0.224, 0.039, 0], ["O", "4h", 0.1345, 0.8093, 0.5]], "relaxed_in": "r²SCAN", "before_relaxation": {"source": "a calculated one, made by putting other elements into a structure from the Materials Project or the Crystallography Open Database and relaxing it with the learned potential PET-OMat", "space_group": "Pbam", "cell": {"a": 5.613, "b": 9.969, "c": 3.16}, "sites": [["Cd", "4g", 0.0608, 0.3226, 0], ["Pd", "2b", 0, 0, 0.5], ["O", "4g", 0.2243, 0.0356, 0], ["O", "4h", 0.131, 0.8108, 0.5]]}}, "values": {"formation_energy_eV_per_atom": -0.984, "energy_above_hull_meV_per_atom": 0, "cohesive_energy_eV_per_atom": 3.5, "band_gap_eV": 0.95, "gap_is_direct": false, "least_direct_gap_eV": 1.01, "density_g_per_cm3": 7.77, "volume_Å3_per_atom": 12.07, "magnetic_order": "none", "dimensions_of_bonding": 3, "is_polar": false, "nearest_neighbours_Å": {"Pd–O": 2.0, "Cd–O": 2.3}, "neighbours": {"Cd": "7 O (6 at 2.30 to 2.42 and 1 at 2.90 Å) and 4 Cd at 3.12 Å", "Pd": "6 O (2 at 2.00 and 4 at 2.03 Å) [PdO₆ octahedron, angles 80 to 100°]", "O1": "2 Pd at 2.03 Å (100° apart) and 3 Cd (1 at 2.32, 1 at 2.42 and 1 at 2.90 Å)", "O2": "1 Pd at 2.00 Å and 4 Cd at 2.30 Å"}, "shortest_distances_of_other_pairs_Å": {"Pd–Pd": 3.12, "Cd–Pd": 3.37}, "lowest_mixture_of_other_formulas": [{"formula": "Cd6PdO8", "space_group": "Fm-3m", "share_of_atoms": 0.536, "formation_energy_eV_per_atom": -1.131, "structure_is_from": "OQMD"}, {"formula": "Cd2Pd3O8", "space_group": "R-3m", "share_of_atoms": 0.464, "formation_energy_eV_per_atom": -0.786, "structure_is_by_analogy": true}], "energy_above_that_mixture_meV_per_atom": -13}, "notes_on_the_results": {"notes": ["Through its 7 O, Cd shares faces with 2 Cd, edges with 3 Cd and 4 Pd, and corners with 6 Cd and 2 Pd. Through its 6 O, Pd shares edges with 8 Cd and 2 Pd, and corners with 4 Cd.", "The relaxed crystal is itself among the listed phases, one built by analogy with a form of Ca₂PdO₄.", "No moments survive from a start with parallel spins.", "The band gap is indirect, from the zone-boundary point k = (0, 0, 0.5) to Γ. The least direct gap lies at Γ. Here k is in the reciprocal axes of the conventional cell."]}, "run_times": {"relaxation_and_ground_state": ["The learned potential PET-MAD, first guess at the structure, which DFT may not use (14 atoms): 11 s on 4 vCPUs (Intel Xeon).", "r²SCAN single point, 2 runs (14 atoms): 11 s (60 k-points, spin-polarised) and 15 s (240 k-points) on 4 vCPUs (AMD EPYC).", "r²SCAN relaxation (14 atoms, 60 k-points, 6 steps): 12 s on 4 vCPUs (AMD EPYC).", "r²SCAN single point with band energies (14 atoms, 120 k-points, bands at 150 k-points): 11 s on 16 vCPUs (AMD EPYC).", "r²SCAN single point with band energies (14 atoms, 120 k-points, bands at 18 k-points): 12 s on 4 vCPUs (AMD EPYC).", "Together these used 7.0 vCPU-minutes."]}}